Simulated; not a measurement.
{"formula": "MgCoP4O12", "space_group": "C2/c", "property": "effective masses", "method": {"name": "r²SCAN+U without spin–orbit coupling or phonons, as the bare bands' conductivity masses, averaged over each edge's carriers at 300 K", "program": "The DFT code and BoltzTraP2 26.3.1"}, "notes": ["A carrier's mass is the harmonic mean over directions.", "The distance to the next band is the least at one k-point, among the states within 0.1 eV of the edge.", "The moments are held in their order, which a real crystal may have lost at 300 K. Another order, even of nearly the same energy, can halve or double a heavy mass.", "Values are capped at 50 mₑ. A heavier mass is only rough, and the interpolation's noise can make it far too light.", "These masses can depend strongly on the U, and with the same U two codes differed by a quarter in one of our tests. Real carriers in such a crystal may hop as small polarons, which are left out.", "Coordinates of k are in the reciprocal axes of the conventional cell.", "The remaining notes are on the crystal's structure and ground state.", "In our tests on oxides, the gap in r²SCAN with a U missed measured ones by 0.5 eV on average, and was about as often too wide as too narrow.", "r²SCAN+U can choose the wrong magnetic order, or give one to a crystal that really has none."], "caution": "Some of these results are doubtful; see the notes after them.", "values": {"electron_mass_mₑ": "over 50", "electron_masses_by_direction_mₑ": {"at 7° from the normal to the ab plane": "over 50", "along b": "over 50", "at 7° from a": "over 50"}, "electron_density_of_states_mass_mₑ": 27, "effective_density_of_conduction_states_at_300_K_per_cm3": 3.5e+21, "conduction_bottom_at": "zone-boundary point k = (0.5, 0.5, −0.5)", "distance_to_the_next_conduction_band_of_its_spin_eV": 1.07, "hole_mass_mₑ": "over 50", "hole_masses_by_direction_mₑ": {"at 4° from c": 50, "along b": "over 50", "at 4° from the normal to the bc plane": "over 50"}, "hole_density_of_states_mass_mₑ": 16, "effective_density_of_valence_states_at_300_K_per_cm3": 1.7e+21, "valence_top_at": "zone-boundary point k = (1, 0, 0)", "distance_to_the_next_valence_band_of_its_spin_eV": 0.26}, "structure": {"cell": {"a": 11.768, "b": 8.267, "c": 10.023, "beta": 119.01}, "sites": [["Mg", "4e", 0, 0.552, 0.25], ["Co", "4c", 0.25, 0.25, 0], ["P", "8f", 0.0093, 0.2389, 0.4778], ["P", "8f", 0.1972, 0.0097, 0.6958], ["O", "8f", 0.0292, 0.3803, 0.4033], ["O", "8f", 0.0465, 0.2608, 0.9158], ["O", "8f", 0.0766, 0.108, 0.1495], ["O", "8f", 0.1447, 0.146, 0.5664], ["O", "8f", 0.1995, 0.421, 0.8225], ["O", "8f", 0.2326, 0.0777, 0.8466]], "relaxed_in": "r²SCAN+U (U = 2.3 eV on Co)", "starting_structure": "a calculated one from the Materials Project"}, "ground_state": {"method": "r²SCAN+U", "program": "dft", "energy_above_hull_meV_per_atom": 0, "magnetic_order": "antiferromagnetic"}, "notes_on_the_results": {"notes": ["The conduction band comes within 0.02 eV of its bottom at the zone-boundary point k = (1, 0, 0) too.", "Electrons, whose edge lies at the zone-boundary point k = (0.5, 0.5, −0.5): 170 mₑ at 7° from the normal to the ab plane, 690 along b and 5100 at 7° from a, with a harmonic mean of 390. Their band comes within 0.02 eV of that edge at the zone-boundary point k = (1, 0, 0), where the gap counts as direct. Their density-of-states mass, with all bands and valleys, is 26.8 mₑ. At the edge's own wavevector, the next band of its spin lies 1.07 eV higher. Among the states within 0.1 eV of the edge, that vertical distance is no smaller.", "Holes, whose edge lies at the zone-boundary point k = (1, 0, 0): 49.7 mₑ at 4° from c, 57 along b and 340 at 4° from the normal to the bc plane, with a harmonic mean of 74. Their density-of-states mass, with all bands and valleys, is 16.4 mₑ. At the edge's own wavevector, the next band of its spin lies 0.33 eV lower. Among the states within 0.1 eV of the edge, that vertical distance falls to about 0.26 eV."], "on_the_method": {"known_error": "We have no test on magnets or on bands as narrow as its electrons' and holes', whose masses depend strongly on the functional and the U, and whose real carriers often hop as small polarons."}}, "run_times": {"this_property": ["r²SCAN+U single point with band energies, 4 runs (36 atoms, 100 k-points, spin-polarised): from 61 s (bands at 68 k-points) to 2.5 min (bands at 320 k-points) on 16 vCPUs (AMD EPYC), summing to 6.9 min.", "BoltzTraP2, band interpolation and Boltzmann transport (36 atoms, 6 bands, 68 irreducible k-points): 3 s on 4 vCPUs (Intel Xeon).", "Together these used 1.8 vCPU-hours."]}}